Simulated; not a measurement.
{"material": "amorphous Si₇₉Ca₂₁ oxynitride with 32% N", "family": "silicate glasses and oxynitrides", "design": {"base": "Si", "second": "Ca", "second_percent": 21, "third": null, "third_percent": 0, "fourth": null, "fourth_percent": 0, "nitrogen": 32}, "nominal_atomic_percent": {"Ca": 8.26, "N": 19.42, "O": 41.26, "Si": 31.06}, "method": "One cell of this glass, which learned potentials quenched from the melt and DFT then relaxed. One cell's values scatter about the glass's. Springs kept the hot anions from pairing. So fast a quench leaves more disorder than a real glass has, and the composition may really crystallise or unmix. VASP then calculated the cells in r²SCAN+rVV10 at one k-point, without spin. A learned potential proposes how the ions follow a strain or a field, and directions in which it slides are pinned. That can leave one cell's modulus a fifth too high. The moduli are Voigt's averages, an upper bound. Neighbours are counted within 1.32 times the cation's usual distance to its three nearest anions, and their means are over the cations. The mean bond length averages each kind of bond's median. The formation energy is from the elements' crystals and molecules, with no correction. The electrons' responses are plain r²SCAN's. The spectrum is of independent electrons on a finer mesh, with the empty bands raised by HSE06's shift. Tauc's line is fitted where α is 30,000 to 200,000 per cm, and no gap is given where it ends well below the cells' lowest transitions. The index is at 633 nm, from ε∞ in a finite field, with that spectrum's dispersion.", "check_against_measurements": {"summary": "Against measurements on dense films and bulk glasses of oxides and oxynitrides, this method's mean error, and its root-mean-square error in a change, were: density 1% low and 5% (45 cases); Young's modulus 18% low and 21% (29 cases); index 1% high and 3% (34 cases); dielectric constant κ 3% low and 37% (76 cases); Tauc gap 13% low and 23% (31 cases, and 1 with no value). Over amorphous materials of all sorts, they were 1% high and 2% for 50 bond lengths, and 1% high and 13% for 53 coordination numbers. No formation energy or thermal conductivity was compared.", "properties": {"density": {"bar": "met", "least_change_taken_as_resolved": "12%"}, "Young's modulus": {"bar": "missed, with an error in a change of 21% (23% among films), against a bar of 11% and 64% for predicting no change", "least_change_taken_as_resolved": "26%"}, "refractive index": {"bar": "missed, with an error in a change of 4.1% among films, against a bar of 3.5% and 19% for predicting no change", "least_change_taken_as_resolved": "7%"}, "dielectric constant κ": {"bar": "missed, with an error in a change of 37% (45% among films), against a bar of 15% and 90% for predicting no change", "least_change_taken_as_resolved": "57%"}, "Tauc gap": {"bar": "missed, with an error in a change of 23%, against a bar of 9% and 39% for predicting no change", "least_change_taken_as_resolved": "26%"}, "mean bond length": {"bar": "missed, with an error in a change of 2.7% among films, against a bar of 2% and 22% for predicting no change", "least_change_taken_as_resolved": "4%"}, "mean coordination number": {"bar": "missed, with an error in a change of 13% (15% among films), against a bar of 10% and 69% for predicting no change", "least_change_taken_as_resolved": "17%"}}}, "atoms_in_the_cell": {"Ca": 9, "N": 20, "O": 43, "Si": 32}, "density_g_per_cm3": 2.659, "youngs_modulus_gpa": 93.65, "mean_coordination": 4.561, "mean_bond_length_angstrom": 1.926, "formation_energy_ev_per_atom": -2.424, "bulk_modulus_gpa": 66.038, "shear_modulus_gpa": 37.056, "failures": [], "structure_from_the_learned_potential": {"cubic_cell_side_angstrom": 11.191, "positions_angstrom": {"Ca": [[5.786, 2.009, 2.154], [0.305, 8.39, 2.948], [2.58, 10.455, 9.251], [8.91, 1.867, 8.502], [10.051, 10.558, 5.337], [5.432, 0.311, 6.503], [0.706, 7.105, 6.117], [5.837, 9.117, 8.745], [0.414, 4.782, 8.613]], "N": [[1.466, 0.385, 6.616], [10.94, 2.411, 1.228], [11.116, 6.514, 10.26], [4.372, 8.437, 3.842], [9.393, 0.882, 10.582], [4.633, 7.196, 1.051], [2.405, 8.883, 7.229], [1.415, 4.144, 2.774], [9.888, 3.553, 3.441], [4.763, 10.951, 2.579], [5.13, 1.046, 0.199], [0.46, 10.689, 1.242], [6.173, 7.259, 10.273], [10.002, 7.943, 0.871], [10.289, 11.125, 7.783], [3.693, 7.778, 9.444], [4.01, 3.018, 3.369], [9.103, 8.864, 3.382], [3.137, 10.732, 4.984], [8.36, 5.809, 11.026]], "O": [[7.313, 7.891, 1.607], [1.751, 2.195, 4.609], [4.756, 0.076, 8.7], [2.033, 1.54, 2.178], [8.787, 6.134, 3.921], [0.204, 9.365, 9.803], [10.986, 2.565, 7.813], [10.408, 5.174, 1.403], [0.712, 9.272, 5.152], [8.056, 7.032, 8.38], [7.328, 1.824, 6.886], [2.665, 5.459, 4.934], [1.496, 8.363, 0.555], [8.264, 10.117, 0.863], [4.956, 4.255, 5.649], [2.397, 9.53, 2.651], [8.526, 1.605, 2.047], [2.005, 6.201, 7.775], [1.373, 0.983, 9.222], [5.646, 9.581, 0.224], [10.208, 5.851, 7.191], [6.209, 4.017, 0.313], [3.871, 1.925, 6.0], [7.04, 0.182, 9.671], [2.532, 6.675, 2.597], [10.789, 0.881, 3.373], [8.779, 9.585, 9.528], [6.076, 2.001, 4.661], [4.734, 6.844, 6.0], [8.941, 7.83, 5.896], [5.658, 9.282, 6.36], [4.828, 5.896, 3.528], [6.75, 4.884, 9.091], [3.18, 10.368, 0.307], [6.802, 7.7, 4.544], [8.663, 1.403, 4.683], [4.35, 5.11, 10.121], [0.42, 6.415, 4.023], [10.301, 8.376, 7.791], [8.659, 3.289, 0.061], [7.628, 4.453, 2.32], [7.797, 3.892, 4.98], [5.554, 2.601, 9.304]], "Si": [[4.655, 2.863, 4.869], [2.773, 7.543, 8.11], [0.526, 0.986, 1.903], [8.718, 8.783, 1.712], [3.736, 10.02, 3.503], [5.626, 4.075, 9.964], [9.321, 7.153, 7.348], [7.742, 4.454, 0.7], [1.87, 9.866, 1.132], [9.398, 1.947, 0.614], [5.414, 8.161, 5.22], [8.366, 10.801, 10.572], [7.416, 6.267, 9.667], [4.103, 7.118, 2.693], [2.383, 2.766, 3.187], [1.913, 9.954, 6.035], [7.514, 2.353, 5.414], [0.143, 8.098, 10.86], [4.3, 5.599, 5.043], [10.21, 9.736, 8.701], [11.025, 3.878, 2.161], [4.69, 10.805, 0.919], [6.058, 8.061, 0.629], [9.504, 1.882, 3.352], [2.513, 1.099, 5.505], [5.557, 0.999, 9.809], [1.726, 5.636, 3.57], [0.448, 1.058, 7.937], [4.479, 6.726, 10.5], [9.959, 6.285, 0.276], [8.547, 4.582, 3.694], [8.396, 7.663, 4.354]]}}, "structure_relaxed_by_dft": {"cubic_cell_side_angstrom": 11.163, "positions_angstrom": {"Ca": [[5.766, 2.012, 2.163], [0.323, 8.381, 2.931], [2.579, 10.414, 9.199], [8.88, 1.88, 8.512], [9.976, 10.485, 5.316], [5.404, 0.328, 6.502], [0.71, 7.101, 6.091], [5.894, 9.127, 8.75], [0.434, 4.751, 8.529]], "N": [[1.461, 0.386, 6.62], [10.912, 2.366, 1.271], [11.096, 6.492, 10.206], [4.374, 8.433, 3.858], [9.413, 0.843, 10.554], [4.618, 7.204, 1.055], [2.395, 8.855, 7.187], [1.419, 4.139, 2.754], [9.868, 3.538, 3.451], [4.763, 10.942, 2.57], [5.134, 1.064, 0.202], [0.465, 10.62, 1.28], [6.16, 7.241, 10.249], [9.983, 7.906, 0.858], [10.23, 11.093, 7.752], [3.693, 7.794, 9.407], [4.002, 3.011, 3.381], [9.091, 8.856, 3.368], [3.119, 10.726, 4.963], [8.347, 5.763, 10.959]], "O": [[7.315, 7.855, 1.602], [1.734, 2.229, 4.628], [4.741, 0.072, 8.681], [2.035, 1.512, 2.216], [8.757, 6.123, 3.876], [0.176, 9.354, 9.78], [10.947, 2.552, 7.8], [10.371, 5.126, 1.374], [0.694, 9.26, 5.126], [8.031, 7.006, 8.329], [7.299, 1.842, 6.905], [2.653, 5.459, 4.931], [1.518, 8.333, 0.518], [8.245, 10.09, 0.856], [4.943, 4.257, 5.669], [2.434, 9.48, 2.623], [8.51, 1.57, 2.052], [2.027, 6.176, 7.734], [1.328, 0.936, 9.23], [5.66, 9.57, 0.217], [10.194, 5.828, 7.14], [6.193, 3.993, 0.279], [3.848, 1.938, 6.019], [7.029, 0.238, 9.638], [2.527, 6.678, 2.606], [10.757, 0.844, 3.405], [8.7, 9.551, 9.48], [6.051, 1.994, 4.68], [4.726, 6.847, 6.017], [8.956, 7.823, 5.858], [5.674, 9.287, 6.361], [4.827, 5.894, 3.54], [6.697, 4.878, 9.031], [3.191, 10.356, 0.283], [6.796, 7.681, 4.553], [8.625, 1.401, 4.693], [4.307, 5.117, 10.103], [0.399, 6.401, 4.007], [10.278, 8.347, 7.774], [8.64, 3.238, 0.046], [7.608, 4.404, 2.301], [7.765, 3.895, 4.974], [5.466, 2.611, 9.245]], "Si": [[4.635, 2.867, 4.884], [2.787, 7.524, 8.068], [0.531, 0.944, 1.942], [8.713, 8.762, 1.701], [3.744, 10.009, 3.496], [5.575, 4.078, 9.916], [9.303, 7.129, 7.31], [7.727, 4.418, 0.676], [1.891, 9.829, 1.113], [9.386, 1.905, 0.617], [5.414, 8.156, 5.228], [8.336, 10.779, 10.54], [7.388, 6.245, 9.621], [4.101, 7.118, 2.7], [2.377, 2.766, 3.195], [1.899, 9.94, 6.01], [7.488, 2.359, 5.424], [0.147, 8.067, 10.817], [4.29, 5.601, 5.055], [10.155, 9.709, 8.676], [10.999, 3.855, 2.164], [4.698, 10.791, 0.911], [6.058, 8.043, 0.632], [9.484, 1.865, 3.363], [2.491, 1.113, 5.507], [5.529, 1.023, 9.776], [1.715, 5.627, 3.56], [0.42, 1.037, 7.93], [4.453, 6.734, 10.478], [9.943, 6.247, 0.248], [8.525, 4.566, 3.679], [8.385, 7.649, 4.326]]}}, "run_times": ["melt and quench on the learned potential PET-MAD-S 1.6, 6 runs (102 to 104 atoms): 4,209 to 10,156 s each on 4 vCPUs (AMD EPYC, Intel Xeon).", "r²SCAN+rVV10 relaxation in VASP, 6 runs (102 to 104 atoms): 443 to 1,367 s each on 16 vCPUs (AMD EPYC, Intel Xeon).", "r²SCAN response to a field in VASP, 4 runs (102 to 104 atoms): 739 to 1,281 s each on 16 vCPUs (AMD EPYC, Intel Xeon).", "r²SCAN+rVV10 force constants in VASP, 4 runs (102 to 104 atoms): 474 to 710 s each on 16 vCPUs (AMD EPYC, Intel Xeon).", "r²SCAN+rVV10 elastic constants in VASP, 6 runs (102 to 104 atoms): 681 to 1,133 s each on 16 vCPUs (AMD EPYC, Intel Xeon).", "HSE06 levels in VASP, 4 runs (102 to 104 atoms): 100 to 192 s each on 16 vCPUs (AMD EPYC, Intel Xeon).", "r²SCAN optical spectrum in VASP, 4 runs (102 to 104 atoms): 403 to 828 s each on 16 vCPUs (AMD EPYC, Intel Xeon)."]}